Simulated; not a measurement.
{"formula": "BaYMn2O6", "space_group": "C2/m", "property": "Bader charges", "method": {"name": "r²SCAN+U (U = 1.7 eV on Mn), with Bader's analysis of the density", "program": "our DFT code", "known_error": "In our tests on over 100 crystals, our DFT code's and VASP's mean charges of an element differed by 0.01 e in the median, and by about 0.3 e at most, in perchlorates, where our DFT code's match a calculation with all the electrons."}, "notes": ["Sites are numbered by element in the order of the structure's list, and are given only where an element's atoms differ by 0.05 e or more.", "A Bader charge is not an oxidation state: in a salt it's usually smaller, and in an alloy it also counts how the atoms share the space.", "Our own script averages the atoms' charges, and gives any maximum of the density on a bond between two like atoms of a non-metal or metalloid to those atoms.", "Electrons between the atoms, as in an electride, count as an atom's unless the density has a maximum there.", "The remaining notes are on the crystal's structure and ground state.", "r²SCAN+U can choose the wrong magnetic order, or give one to a crystal that really has none."], "caution": "The crystal's structure or ground state is in some doubt; see the notes after the results.", "values": {"mean_charges_e": {"Ba": 1.56, "Y": 2.27, "Mn": 1.89, "O": -1.27}, "charges_of_unlike_sites_e": {"O1": -1.22, "O2": -1.3, "O3": -1.25, "O4": -1.28, "O5": -1.28}, "mean_basin_volumes_Å3": {"Ba": 20.1, "Y": 12.4, "Mn": 7.1, "O": 11.6}}, "structure": {"cell": {"a": 7.846, "b": 7.672, "c": 7.717, "beta": 90.47}, "sites": [["Ba", "4i", 0.2474, 0, 0.4954], ["Y", "4i", 0.2333, 0, 0.9933], ["Mn", "8j", 0.0011, 0.251, 0.2418], ["O", "4g", 0, 0.1974, 0], ["O", "4h", 0, 0.2677, 0.5], ["O", "4i", 0.0282, 0, 0.7436], ["O", "4i", 0.4712, 0, 0.8049], ["O", "8j", 0.2482, 0.2758, 0.7849]], "relaxed_in": "r²SCAN+U (U = 1.7 eV on Mn)", "starting_structure": "a calculated one from the Materials Project"}, "ground_state": {"method": "r²SCAN+U", "program": "our DFT code", "energy_above_hull_meV_per_atom": 60, "magnetic_order": "ferromagnetic"}, "notes_on_the_results": {"notes": ["The remaining notes are on the crystal's structure and ground state.", "The crystal comes out as a metal with its U, which suits insulators: a U favours moments, and an order of charges or orbitals that would open a gap can be missed."]}, "run_times": {"this_property": ["Our DFT code, r²SCAN+U single point with Bader charges (20 atoms, 392 k-points, spin-polarised): 79 s on 16 vCPUs (AMD EPYC)."]}}